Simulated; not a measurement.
{"formula": "AlPS4", "space_group": "P-42c", "property": "relaxed structure and formation energy", "method": {"name": "r²SCAN+rVV10", "program": "dft", "known_error": "On crystals of molecules or chains in our tests, it missed measured formation enthalpies by 0.07 eV per atom and volumes by 3% on average. Its competing phases and elements may have used any of our builds. Put on one zero, their energies agreed within 0.13 meV per atom in nine of ten, but about one magnetic run in fifty ended in another state."}, "notes": ["A learned potential took the relaxation's first steps, and DFT finished it. No distortion of lower symmetry was looked for, except any that an order of spins or orbitals brings, so the crystal may be unstable against one.", "The hull is built from a list of measured and predicted phases of these elements, in the same method. Most of those were relaxed by a learned potential and then loosely by DFT, which in a few left the potential's cell as it was.", "Through its 4 S, Al shares edges with 2 P. Through its 4 S, P shares edges with 2 Al.", "The formation energy is relative to fcc Al, black P (measured enthalpies usually start from red P or else from white P, which lies higher) and orthorhombic S₈.", "The gap in r²SCAN+rVV10 is typically 20 to 30% too narrow, by our tests."], "structure": {"cell": {"a": 5.678, "c": 8.967}, "sites": [["Al", "2a", 0, 0, 0.25], ["P", "2b", 0.5, 0, 0.25], ["S", "8n", 0.2042, 0.2764, 0.6235]], "relaxed_in": "r²SCAN+rVV10", "before_relaxation": {"source": "a calculated one from the Materials Project", "space_group": "P-42c", "cell": {"a": 5.691, "c": 9.364}, "sites": [["Al", "2a", 0, 0, 0.25], ["P", "2b", 0.5, 0, 0.25], ["S", "8n", 0.2008, 0.2767, 0.6281]]}}, "values": {"formation_energy_eV_per_atom": -0.687, "energy_above_hull_meV_per_atom": 0, "cohesive_energy_eV_per_atom": 3.95, "band_gap_eV": 2.93, "gap_is_direct": false, "least_direct_gap_eV": 3.3, "density_g_per_cm3": 2.14, "volume_Å3_per_atom": 24.09, "magnetic_order": "none", "dimensions_of_bonding": 1, "is_polar": false, "nearest_neighbours_Å": {"P–S": 2.06, "Al–S": 2.26}, "neighbours": {"Al": "4 S at 2.26 Å [AlS₄ tetrahedron, angles 92 to 120°]", "P": "4 S at 2.06 Å", "S": "1 P at 2.06 Å and 1 Al at 2.26 Å (P–S–Al 82°)"}, "lowest_mixture_of_other_formulas": [{"formula": "Al2P4S13", "space_group": "P-1", "share_of_atoms": 0.792, "formation_energy_eV_per_atom": -0.515, "structure_is_by_analogy": true}, {"formula": "Al2S3", "space_group": "I4_1/amd", "share_of_atoms": 0.208, "formation_energy_eV_per_atom": -1.26, "structure_is_from": "the Materials Project"}], "energy_above_that_mixture_meV_per_atom": -17}, "measured": ["Measured on AlPS4 (P222): volume 23.99 Å³/atom (diffraction)."], "notes_on_the_results": {"notes": ["The strongest bonds, judged by their lengths, form chains, and the shortest contact between those is S–S at 3.54 Å.", "Another structure of this formula, one built by analogy with a form of GaPS₄, in space group P2_1/c, lies 2 meV per atom below the crystal, which counts as a tie, and its volume is about 4% smaller.", "The relaxed crystal is itself among the listed phases, one from the Materials Project, and the Materials Project or the COD lists a sample in its space group.", "No moments survive from a start with parallel spins.", "The band gap is indirect, from M to Γ. The least direct gap lies at Γ."]}, "run_times": {"relaxation_and_ground_state": ["r²SCAN+rVV10 single point (12 atoms, 36 k-points, spin-polarised): 14 s on 4 vCPUs (AMD EPYC).", "r²SCAN+rVV10 relaxation (12 atoms, 36 k-points, 7 steps): 14 s on 4 vCPUs (AMD EPYC).", "r²SCAN+rVV10 relaxation (12 atoms, 150 k-points, 2 steps): 8 s on 16 vCPUs (AMD EPYC).", "r²SCAN+rVV10 single point with band energies (12 atoms, 36 k-points, bands at 44 k-points): 7 s on 16 vCPUs (AMD EPYC).", "r²SCAN+rVV10 single point with band energies, 2 runs (12 atoms, 36 k-points): 8 s (bands at 7 k-points) and 10 s (bands at 13 k-points) on 4 vCPUs (AMD EPYC).", "Together these used 7.1 vCPU-minutes."]}}